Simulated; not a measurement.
{"material": "amorphous B₆₆N₂₅Si₉ at 2.382 g/cm³", "family": "covalent amorphous films", "design": {"base": "B", "second": "Si", "second_percent": 9, "third": "N", "third_percent": 25, "fourth": null, "fourth_percent": 0, "packing": 83}, "nominal_atomic_percent": {"B": 66.0, "N": 25.0, "Si": 9.0}, "method": "One cell of this glass, which learned potentials quenched from the melt and DFT then relaxed. One cell's values scatter about the glass's. Springs hindered gas molecules from forming while it was hot, and where there is Si they also hinder any O from bonding to C or H. The density is an input. So fast a quench leaves far more dangling bonds than a real film has, and the composition may really crystallise or unmix. VASP then calculated the cells in r²SCAN+rVV10 at one k-point, without spin. A cell counts as relaxed if no force is over 0.15 eV/Å. A learned potential proposes how the ions follow a strain or a field, and directions in which it slides are pinned. That can leave one cell's modulus a fifth too high. The moduli are Voigt's averages, an upper bound. Neighbours are counted within 0.4 Å of the sum of their covalent radii but not across four-membered rings, and their means are over the atoms other than hydrogen. The mean bond length averages each kind of bond's median, and leaves out bonds to hydrogen. The formation energy is from the elements' crystals and molecules, whose runs had their own cutoff and k-meshes, with no correction. The electrons' responses are plain r²SCAN's. The spectrum is of independent electrons on a finer mesh, with the empty bands raised by HSE06's shift. The index is at 633 nm, from ε∞ in a finite field, with that spectrum's dispersion. A defect's absorption can pull a cell's index below √ε∞.", "check_against_measurements": {"summary": "Against measurements on deposited films, at their measured densities, this method's mean error, and its root-mean-square error in a change, were: Young's modulus 15% high and 31% (9 cases, and 4 with no value); index 31% high and 76% (10 cases, and 7 with no value); dielectric constant κ 4% low and 23% (13 cases, and 1 with no value). Over amorphous materials of all sorts, they were 1% high and 2% for 50 bond lengths, and 1% high and 13% for 53 coordination numbers. The index did no better than predicting no change. No formation energy or thermal conductivity was compared.", "properties": {"Young's modulus": {"bar": "missed, with an error in a change of 31%, against a bar of 22% and 143% for predicting no change", "least_change_taken_as_resolved": "37%"}, "dielectric constant κ": {"bar": "missed, with an error in a change of 23%, against a bar of 15% and 40% for predicting no change", "least_change_taken_as_resolved": "27%"}, "mean bond length": {"bar": "missed, with an error in a change of 2.7% among films, against a bar of 2% and 22% for predicting no change", "least_change_taken_as_resolved": "4%"}, "mean coordination number": {"bar": "missed, with an error in a change of 13% (15% among films), against a bar of 10% and 69% for predicting no change", "least_change_taken_as_resolved": "17%"}}, "failed": {"refractive index": "an error in a change of 76%, against a bar of 3.5% and 18% for predicting no change"}}, "atoms_in_the_cell": {"B": 65, "N": 25, "Si": 9}, "density_g_per_cm3": 2.382, "youngs_modulus_gpa": 240.137, "mean_coordination": 4.323, "mean_bond_length_angstrom": 1.736, "formation_energy_ev_per_atom": -0.31, "pressure_gpa": -5.32, "bulk_modulus_gpa": 127.057, "shear_modulus_gpa": 101.324, "hse06_gap_between_levels_at_gamma_ev": 0.356, "failures": ["It gave no response to a field. Its ε∞ was very uneven or far too large, as a level in the gap can make it, and is left out."], "structure_from_the_learned_potential": {"cubic_cell_side_angstrom": 9.691, "positions_angstrom": {"B": [[0.81, 0.212, 8.451], [1.479, 7.564, 8.647], [7.895, 4.651, 3.294], [3.058, 5.548, 8.774], [0.452, 8.669, 0.959], [2.727, 7.686, 4.61], [6.382, 7.514, 6.819], [0.731, 5.26, 7.639], [0.277, 5.778, 5.852], [5.0, 5.457, 2.311], [6.114, 3.816, 5.727], [5.642, 6.713, 3.439], [8.32, 6.368, 7.579], [2.64, 2.554, 4.222], [1.533, 1.397, 6.286], [7.586, 6.914, 5.419], [7.832, 7.778, 1.583], [1.972, 2.419, 1.017], [4.035, 6.356, 1.119], [1.968, 3.471, 2.475], [4.0, 6.771, 2.832], [4.167, 3.974, 2.671], [4.768, 8.676, 8.375], [1.985, 6.222, 6.577], [7.328, 6.363, 3.863], [0.063, 4.067, 0.931], [4.739, 2.838, 1.483], [5.681, 5.905, 0.51], [3.587, 1.937, 0.438], [9.039, 3.448, 2.637], [2.052, 3.752, 6.386], [1.565, 8.68, 6.434], [9.287, 1.554, 2.771], [4.498, 1.16, 1.919], [2.055, 9.505, 4.22], [8.934, 5.332, 0.128], [4.819, 2.292, 3.196], [5.228, 9.267, 1.647], [5.977, 2.415, 4.47], [6.714, 3.254, 7.251], [6.023, 6.293, 5.09], [4.195, 5.108, 6.559], [3.199, 3.71, 1.074], [6.721, 0.945, 5.319], [2.403, 5.222, 4.42], [7.904, 4.33, 1.374], [6.748, 7.206, 9.446], [3.804, 9.17, 4.227], [1.587, 1.611, 2.714], [5.058, 7.849, 0.169], [4.862, 8.331, 3.083], [3.37, 1.125, 3.422], [7.54, 6.14, 0.901], [9.446, 7.94, 2.457], [7.055, 3.64, 4.264], [5.647, 2.175, 6.199], [5.42, 4.874, 8.831], [6.685, 8.834, 0.716], [3.917, 8.092, 1.581], [0.154, 5.356, 3.316], [0.941, 2.733, 8.382], [7.976, 8.009, 3.396], [0.911, 9.577, 2.83], [6.633, 8.74, 2.513], [6.751, 5.658, 2.347]], "N": [[5.399, 5.133, 5.75], [2.018, 6.301, 8.078], [2.885, 3.937, 3.632], [4.21, 5.126, 8.021], [1.555, 0.153, 5.613], [6.341, 3.844, 8.514], [9.171, 5.568, 8.392], [1.049, 1.456, 7.715], [5.242, 8.373, 7.054], [2.077, 2.569, 5.604], [2.054, 7.49, 5.862], [0.297, 0.144, 0.096], [4.534, 1.403, 6.824], [2.979, 6.522, 3.858], [0.392, 6.58, 2.524], [8.699, 6.429, 6.172], [1.209, 8.684, 7.816], [1.19, 7.572, 0.321], [0.629, 2.793, 0.207], [0.68, 4.197, 2.36], [2.798, 5.036, 5.975], [2.889, 5.325, 0.559], [1.305, 3.875, 7.618], [0.806, 5.277, 4.633], [7.121, 7.069, 7.983]], "Si": [[1.098, 6.049, 1.086], [4.451, 0.997, 8.506], [7.845, 0.379, 3.759], [6.995, 0.874, 9.313], [4.973, 9.665, 5.819], [2.709, 0.247, 1.556], [9.108, 1.468, 0.777], [6.54, 3.114, 0.457], [7.573, 1.515, 7.064]]}}, "structure_relaxed_by_dft": {"cubic_cell_side_angstrom": 9.691, "positions_angstrom": {"B": [[0.869, 0.213, 8.48], [1.437, 7.542, 8.606], [7.834, 4.585, 3.207], [3.05, 5.548, 8.743], [0.22, 8.52, 0.837], [2.708, 7.691, 4.587], [6.351, 7.513, 6.825], [0.744, 5.251, 7.681], [0.274, 5.782, 5.827], [4.963, 5.474, 2.316], [6.118, 3.828, 5.733], [5.636, 6.751, 3.422], [8.3, 6.341, 7.545], [2.761, 2.541, 4.308], [1.62, 1.415, 6.352], [7.633, 6.91, 5.324], [7.932, 7.808, 1.545], [1.96, 2.428, 1.041], [4.054, 6.38, 1.115], [1.916, 3.411, 2.529], [3.987, 6.803, 2.828], [4.159, 3.995, 2.681], [4.773, 8.682, 8.403], [1.975, 6.226, 6.55], [7.343, 6.337, 3.793], [0.106, 4.116, 0.939], [4.735, 2.875, 1.496], [5.68, 5.926, 0.541], [3.595, 1.98, 0.448], [9.021, 3.341, 2.817], [2.097, 3.774, 6.408], [1.595, 8.701, 6.45], [9.259, 1.535, 2.788], [4.525, 1.172, 1.935], [2.01, 9.559, 4.26], [8.828, 5.286, 0.087], [4.859, 2.349, 3.187], [5.271, 9.291, 1.637], [5.929, 2.434, 4.555], [6.657, 3.243, 7.234], [6.035, 6.305, 5.035], [4.219, 5.158, 6.545], [3.189, 3.716, 1.099], [6.708, 0.941, 5.302], [2.404, 5.212, 4.42], [7.873, 4.366, 1.33], [6.773, 7.243, 9.431], [3.795, 9.183, 4.219], [1.513, 1.494, 2.689], [5.079, 7.894, 0.192], [4.837, 8.368, 3.061], [3.367, 1.113, 3.472], [7.506, 6.163, 0.893], [9.519, 7.934, 2.463], [7.003, 3.561, 4.142], [5.622, 2.146, 6.231], [5.425, 4.921, 8.826], [6.703, 8.823, 0.69], [3.885, 8.126, 1.551], [0.196, 5.35, 3.307], [1.001, 2.739, 8.411], [8.04, 7.99, 3.424], [0.709, 9.507, 3.054], [6.703, 8.791, 2.495], [6.713, 5.674, 2.318]], "N": [[5.42, 5.181, 5.75], [1.984, 6.286, 8.051], [2.858, 3.91, 3.625], [4.217, 5.182, 8.003], [1.596, 0.187, 5.66], [6.301, 3.857, 8.502], [9.132, 5.522, 8.381], [1.161, 1.46, 7.778], [5.21, 8.377, 7.056], [2.148, 2.581, 5.653], [2.076, 7.512, 5.863], [0.312, 0.101, 0.118], [4.507, 1.381, 6.865], [2.948, 6.523, 3.827], [0.427, 6.524, 2.481], [8.718, 6.452, 6.157], [1.223, 8.69, 7.822], [1.052, 7.481, 0.248], [0.627, 2.802, 0.217], [0.599, 4.1, 2.427], [2.811, 5.054, 5.96], [2.896, 5.33, 0.536], [1.343, 3.886, 7.644], [0.81, 5.254, 4.628], [7.125, 7.072, 7.963]], "Si": [[1.157, 5.986, 1.05], [4.388, 0.996, 8.534], [7.817, 0.328, 3.762], [7.051, 0.927, 9.31], [4.938, 9.656, 5.828], [2.734, 0.32, 1.504], [9.108, 1.436, 0.769], [6.495, 3.149, 0.434], [7.578, 1.497, 7.05]]}}, "run_times": ["melt and quenches on learned NEPs in LAMMPS, and an anneal on PET-MAD-S 1.6, 6 runs (99 to 101 atoms): 4,266 to 5,159 s each on 4 vCPUs (AMD EPYC, Intel Xeon).", "r²SCAN+rVV10 relaxation in VASP, 5 runs (99 to 101 atoms): 422 to 912 s each on 16 vCPUs (AMD EPYC, Intel Xeon).", "r²SCAN response to a field in VASP, 3 runs (99 to 101 atoms): 1,194 to 1,526 s each on 16 vCPUs (AMD EPYC).", "r²SCAN+rVV10 force constants in VASP, 2 runs (99 to 101 atoms): 439 to 562 s each on 16 vCPUs (AMD EPYC).", "r²SCAN+rVV10 elastic constants in VASP, 5 runs (99 to 101 atoms): 662 to 980 s each on 16 vCPUs (AMD EPYC, Intel Xeon).", "HSE06 levels in VASP, 3 runs (99 to 101 atoms): 66 to 72 s each on 16 vCPUs (AMD EPYC).", "r²SCAN optical spectrum in VASP, 3 runs (99 to 101 atoms): 270 to 364 s each on 16 vCPUs (AMD EPYC, Intel Xeon).", "a step, with no result: 4,136 s on 16 vCPUs (AMD EPYC)."]}